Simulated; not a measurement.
{"formula": "Cs2Na2NpTe4", "space_group": "C2/m", "property": "electric field gradients and quadrupole couplings", "method": {"name": "r²SCAN+rVV10", "program": "dft", "known_error": "In our tests on 74 crystals, none a known magnet or with a U, 83 quadrupole couplings lay typically 10% from the measured ones, but small ones can be far off, and in four salts with nearly degenerate d orbitals Fe's Mössbauer splittings were mostly 1.6 to 3 times too large."}, "notes": ["The gradients are for atoms at rest. Vzz is the tensor's principal value of largest size. A coupling is the size of eQVzz/h, for the isotope's tabulated quadrupole moment Q (Stone, IAEA, INDC(NDS)-0833, 2021). A site's number counts its element's sites in the structure's order.", "Spin–orbit coupling is left out, which can move the gradients at and beside Np and Te. In our tests it moved some heavy elements' by next to nothing, and Bi's in Bi₂Se₃ by over half.", "The gradients are those of the magnetic state, whose order, uneven filling of the orbitals or slight distortion can give a site a gradient or an asymmetry that the structure's symmetry forbids. Where it makes a site's atoms differ, the largest is given. An NQR line leaves out the hyperfine field of that order, which would split it.", "The remaining notes are on the crystal's structure and ground state.", "A partly filled 5f shell has several states in r²SCAN, and a calculation can end in one that is up to 0.1 eV per atom above the lowest, with another gap and another ranking of the magnetic orders.", "The ground state's moments on neptunium are the spins alone, without the orbital moments that spin–orbit coupling brings. The real moments on neptunium, and their order, may be quite different, or they may vanish.", "With moments on an open 5f shell, the gap in r²SCAN+rVV10 was typically one to two thirds of HSE06's in our tests, both without spin–orbit coupling, which may narrow them.", "With spin–orbit coupling a gap in r²SCAN+rVV10 is usually too narrow, so it needn't be nearer the real one than the gap without.", "r²SCAN+rVV10 can choose the wrong magnetic order, or give one to a crystal that really has none."], "caution": "Some of these results are doubtful; see the notes after them.", "values": {"sites": {"Cs": {"Vzz_1e21_V_per_m2": -2.17, "asymmetry": 0.77, "isotope": "133Cs", "quadrupole_coupling_size_MHz": 0.18, "highest_NQR_line_MHz": 0.036}, "Na": {"Vzz_1e21_V_per_m2": 0.22, "asymmetry": 0.07, "Vzz_axis": "at 54° to its shortest bond (to Te)", "isotope": "23Na", "quadrupole_coupling_size_MHz": 0.543, "highest_NQR_line_MHz": 0.272}, "Np": {"Vzz_1e21_V_per_m2": null}, "Te1": {"Vzz_1e21_V_per_m2": 7.84, "asymmetry": 1.0}, "Te2": {"Vzz_1e21_V_per_m2": -7.25, "asymmetry": 0.91}}}, "structure": {"cell": {"a": 17.52, "b": 4.739, "c": 8.828, "beta": 110.13}, "sites": [["Cs", "4i", 0.1345, 0, 0.5669], ["Na", "4i", 0.3196, 0, 0.0248], ["Np", "2a", 0, 0, 0], ["Te", "4i", 0.1852, 0, 0.1812], ["Te", "4i", 0.494, 0, 0.2298]], "relaxed_in": "r²SCAN+rVV10", "starting_structure": "a calculated one from the Alexandria database"}, "ground_state": {"method": "r²SCAN+rVV10", "program": "dft", "energy_above_hull_meV_per_atom": 49, "magnetic_order": "antiferromagnetic"}, "notes_on_the_results": {"notes": ["In 10²¹ V/m², Vzz comes out as +12.5 (asymmetry 0.29) at Np. That isn't given as a value, since the f shell may be partly filled, and this calculation can't be relied on for which of its orbitals are filled.", "Where the asymmetry is near 1, Vzz's sign and axis say little."]}, "run_times": {"this_property": ["r²SCAN+rVV10 single point with electric field gradients (18 atoms, 4×4×4 k-mesh, spin-polarised): 12 min on 16 vCPUs (Intel Xeon)."]}}